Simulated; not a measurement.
{"formula": "ZnSnF6", "space_group": "P-31c", "property": "Mössbauer parameters", "of": {"nucleus": "119Sn"}, "method": {"name": "r²SCAN", "program": "dft", "known_error": "In our tests its isomer shifts missed 27 measured ones by 0.12 mm/s on average, and its splittings were typically a quarter off, and too large for tin(II)."}, "notes": ["The parameters are for atoms at rest. Velocities are for the γ ray of 23.87 keV. The splitting has the sign of eQVzz, for the excited level's tabulated quadrupole moment Q of −132 mb (Stone, IAEA, INDC(NDS)-0833, 2021).", "The isomer shift is against CaSnO₃ or SnO₂, from the density at the nucleus by a straight line that is fitted to the measured shifts of 27 sites. How well it ranks similar crystals hasn't been tested.", "Spin–orbit coupling is left out, which can move the gradients at and beside Sn. In our tests it moved some heavy elements' by next to nothing, and Bi's in Bi₂Se₃ by over half.", "The remaining notes are on the crystal's structure and ground state.", "The gap of a halide in r²SCAN is typically 25 to 35% too narrow, by our tests."], "caution": "The crystal's structure or ground state is in some doubt; see the notes after the results.", "values": {"sites": {"Sn": {"isomer_shift_mm_per_s": -0.33, "quadrupole_splitting_mm_per_s": 0.13, "Vzz_1e21_V_per_m2": -1.54, "asymmetry": 0, "Vzz_axis": "along c"}}}, "structure": {"cell": {"a": 5.024, "c": 9.459}, "sites": [["Zn", "2c", "1/3", "2/3", 0.25], ["Sn", "2b", 0, 0, 0], ["F", "12i", 0.0251, 0.3311, 0.1221]], "relaxed_in": "r²SCAN", "starting_structure": "a calculated one from the Alexandria database"}, "ground_state": {"method": "r²SCAN", "program": "dft", "energy_above_hull_meV_per_atom": 7, "magnetic_order": "none"}, "notes_on_the_results": {"notes": ["By Löwdin's projections, Sn's valence shell holds 0.70 s and 1.19 p electrons, of which the p orbital along the axis of Vzz holds 0.40 electrons, and the two across it 0.39 each on average. These counts move charge from anions to cations, so they compare only between sites with like neighbours, and to about 0.03 electron. In our tests an imbalance of under 0.2 electron followed the gradient poorly. In a few test crystals an s electron was worth about +3.6 mm/s of shift, and a p electron −0.4.", "The remaining notes are on the crystal's structure and ground state.", "The crystal lies 7 meV per atom above another structure of this formula, one from the Materials Project in space group R-3."]}, "run_times": {"this_property": ["r²SCAN single point with electric field gradients (16 atoms, 256 k-points): 12 s on 4 vCPUs (AMD EPYC).", "r²SCAN single point (16 atoms, 256 k-points): 18 s on 4 vCPUs (AMD EPYC).", "Together these used 2.0 vCPU-minutes."]}}